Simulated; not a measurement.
{"property": "adsorption energy", "adsorbate": "XeF2", "adsorbate_name": "xenon difluoride", "adsorbate_formula": "F2Xe", "surface": "bare NiSi(010), in the setting Pnma, whose b is the shortest axis", "series": ["Adsorption of fluorinating gases on bare NiSi(010), in the setting Pnma, whose b is the shortest axis, changing the gas", "Adsorption of XeF2 on bare silicides and aluminides, changing the compound"], "definition": "The energy of the slab with one adsorbate, less those of the relaxed clean slab and the free adsorbate, so that a negative one means binding. It has no zero-point, thermal or spin–orbit term.", "method": "Plane-wave PAW DFT, with a dipole correction and Gaussian smearing of 0.2 eV, extrapolated to none. r²SCAN+rVV10 relaxed the slabs at a cutoff of 570 eV with a shifted 2×2 mesh, and their energies are single points with a shifted 3×3 mesh. rev-vdW-DF2 and vdW-DF2 each relaxed the lowest structure and its references again, with no search of its own (so a looser form may be lower in it) and with the slab scaled to its own lattice, at 510 eV (570 for vdW-DF2). The free adsorbate is in a box, at Γ with 0.01 eV of smearing. The DFT code's cutoffs are the middle of a smooth edge, and its single points have its search for lower electronic states. The slab's runs have no spin.", "slab": "The slab was cut from the bulk crystal, with 5 atomic layers. The lowest 2 are held at the bulk's places. Its cell has 40 Ni and 40 Si, and one adsorbate on one side, which is 0.89 per nm².", "search": "The learned potential PET-MAD with D3 and another learned potential proposed poses from 208 starts and 24 further moves. DFT took a few steps in 14 trials, and went on to relax 3. The search was for the whole molecule, and didn't look for its reactions, whose products may lie much lower. Starts were put in contact, so a barrier may lie between the gas and a structure here.", "known_errors": "This sort of face wasn't checked against measurements. On others r²SCAN+rVV10 mostly bound small adsorbates too strongly, with mean errors of 23% for atoms, radicals and CO on bare metals, 31% for other molecules there and 41% on bare conducting compounds. Against the RPA on its own structures, on Cu, Ru, Mo and TiN, r²SCAN+rVV10 bound molecules more strongly by 0.42 eV on average (44%, in 38 cases), and atoms and radicals by 0.45 eV (12%, in 17). rev-vdW-DF2 did so by 21% and 13%. In 70 random cases, two searches that were at least as thorough as this one differed by over 0.05 eV in five (by up to 1.2 eV, or about 50%), and in a sixth only one of them found a minimum with the molecule whole. So a lower structure is missed in a few per cent or more. In 25 cases, 1.3 to 2 times the area moved the energy by 0.02 eV on average (1%), and 0.19 at most. On ten metallic faces two more held layers moved CO's and O's energies by 0.06 eV on average (2%), and by 0.13 at most.", "notes": ["This five-layer slab takes a (1×2) distortion of up to 0.5 Å, which is calculated and not a measured one, and an adsorbate can change it.", "The energies here count from a higher, metastable form."], "outcome": "No start stayed whole when DFT relaxed it, even one that began with no bond to the surface, so there is no value for the whole adsorbate. The rest is for the lowest product of those starts or of the same at other sites, which needn't be the lowest that there is.", "energy_of_that_product_eV": {"r²SCAN+rVV10": -8.28, "rev-vdW-DF2": null, "vdW-DF2": -7.27}, "why_null": {"rev-vdW-DF2": "In that functional the slab distorted far from the adsorbate, so its energy isn't that of binding alone."}, "agreement": "The 2 functionals agree on the sign. They span 1.01 eV, or 12% of r²SCAN+rVV10's value.", "in_r²SCAN+rVV10": {"geometry": {"about": "A bond here is a distance within 0.4 Å of the sum of two covalent radii, or 0.3 Å with H.", "binding": "It is split into Xe (bonded to the surface's Ni) and 2 × F (bonded to the surface's Si). Within the adsorbate 2 Xe–F bonds opened.", "bonds_to_the_surface": {"adsorbate F (which had bonds to 1 Xe) to surface Si": {"ang": [1.61, 1.61], "bond_index_ICOBI": [0.61, 0.61]}, "adsorbate Xe (which had bonds to 2 F) to surface Ni": {"ang": [2.91], "bond_index_ICOBI": [0.1]}}, "height_of_its_lowest_F_over_the_outermost_Ni_and_Si_ang": 1.58, "largest_move_in_the_slab_but_for_H_ang": {"Ni": 0.13}, "shortest_distance_to_its_periodic_images_ang": 7.7}, "rVV10's_term_within_the_whole_eV": -0.26, "bader_charges_e": {"net_on_the_adsorbate's_atoms": -1.72, "at_its_closest_bonds_before_and_after": {"adsorbate F (which had bonds to 1 Xe)": [-0.6, -0.89], "surface Si": [0.27, 1.05], "adsorbate Xe (which had bonds to 2 F)": [1.21, 0.06], "surface Ni": [-0.53, -0.42]}}, "dipole_of_the_free_adsorbate_debye": 0.0, "work_function_clean_and_covered_eV": [4.81, 4.75], "d_band_centre_of_the_clean_site_from_the_fermi_level_eV": {"Ni": -1.97}, "structure": {"about": "In Å, from the slab's nearest atom, with z along the outward normal.", "cell_ang": [[10.179, 0.0, 0.0], [0.0, 11.095, 0.0], [0.0, 0.0, 28.0]], "adsorbate": ["Xe 0.37 -3.80 2.81", "F 2.93 -2.04 1.41", "F 0.31 -0.56 1.48"], "nearest_atoms_of_the_slab": ["Si 0.00 0.00 0.00", "Si 2.55 -2.66 -0.03", "Ni 0.86 -4.19 -0.04", "Ni 3.50 -1.02 -1.57", "Ni 0.99 -1.62 -1.51", "Ni -1.69 1.50 -0.16", "Ni 3.42 -4.90 -0.27", "Ni 0.86 2.25 -0.27", "Si 5.07 0.08 -0.20", "Si 4.41 -3.23 -1.54", "Ni -1.56 -1.04 -1.46", "Si 1.87 0.58 -1.54", "Ni -1.66 -4.89 -0.27"]}}, "as_the_other_functionals_relaxed_it": {"vdW-DF2": {"lattice_longer_by_percent": 4.0, "binding": "It is split into Xe (with no bond to the surface) and 2 × F (bonded to the surface's Si). Within the adsorbate 2 Xe–F bonds opened.", "bond_from_its_F_to_Si_ang": 1.64, "clean_slab's_largest_move_from_r²SCAN+rVV10's_scaled_one_ang": 0.5}}, "orbital_levels_from_the_vacuum_eV": {"about": "An empty level within 1.2 eV of the vacuum is left out.", "r²SCAN+rVV10": {"free_adsorbate": {"highest_filled": -8.55, "lowest_empty": -3.85}}}, "runs_below": "They are those on the slab with its adsorbate, and any that ran out of memory. The references' had like inputs, and are left out with their warnings. The first steps were stopped after six on purpose, which the DFT code can call a failure.", "run_times": ["relaxations with a learned potential, and not DFT (83 atoms): 21 s on one shared H100.", "search for poses with the learned potential PET-MAD-S 1.6.0 and D3 (83 atoms): 779 s on 16 vCPUs (AMD EPYC).", "r²SCAN+rVV10 first steps from several poses in the DFT code, 4 runs (83 atoms): 316 to 1,504 s each on 8 vCPUs (AMD EPYC, Intel Xeon).", "r²SCAN+rVV10 relaxation, 3 runs (83 atoms): 448 to 690 s each on 8 vCPUs (AMD EPYC, Intel Xeon).", "r²SCAN+rVV10 single point, 3 runs (83 atoms): 281 to 875 s each on 8 vCPUs (AMD EPYC, Intel Xeon).", "rev-vdW-DF2 relaxation (83 atoms): 188 s on 8 vCPUs (AMD EPYC).", "rev-vdW-DF2 single point (83 atoms): 132 s on 8 vCPUs (Intel Xeon).", "vdW-DF2 relaxation (83 atoms): 475 s on 8 vCPUs (Intel Xeon).", "vdW-DF2 single point (83 atoms): 174 s on 8 vCPUs (Intel Xeon)."]}